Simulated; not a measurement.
{"property": "capture of carriers at a defect's level", "host": "α-quartz SiO₂", "formula": "SiO2", "space_group": "P3_221", "defect": "B on a site of Si next to C on a site of Si", "symbol": "B_Si–C_Si", "level": "(+1/0)", "method": "Every value is calculated by DFT, and not measured, in our plane-wave PAW DFT code. Each is under its method's name: the screened hybrid HSE06; DD-r²SCAN, which is r²SCAN with a share of 1/ε∞ = 0.417 of unscreened exact exchange; the middle-range hybrid HISS; or plain r²SCAN, whose gap is too narrow. The cell has 144 sites, on r²SCAN's lattice, with one mean-value k-point and smooth cutoffs centred on 510 eV (HSE06 and HISS) and 540 eV (DD-r²SCAN and r²SCAN). Each charge's start came from a search of many sites, shapes and spins in r²SCAN and HSE06, on an earlier build. HSE06 relaxed those starts. To find two states that a downhill path joins, one charge's structure is then given the other charge and relaxed. Each method relaxed both states at those spins, and followed each along the line through the minima, with closed shells kept unpolarised. Lower electronic states were searched for at both minima's structures, and not at the other points. The points take a looser SCF tolerance than the default, which moved a test's energy by under 0.2 meV. Where the carrier leaves its orbital on the defect, the difference of the two curves is extended as a straight line. Levels have Kumagai and Oba's correction (Phys. Rev. B 89, 195205), and count from that method's own band edges. The ions beyond the cell are added, as a second vibration that a point charge displaces, to the relaxation energies, Huang–Rhys factors, light, barriers and cross-sections. Cross-sections follow Alkauskas, Yan and Van de Walle (Phys. Rev. B 90, 075202), on each method's anharmonic curves. All take HSE06's electron–phonon coupling with the bands within 26 meV of the edge, uncorrected for the cell's charge, and a point charge's Sommerfeld factor at HSE06's harmonic mean mass. That analysis is by our own code. There is no spin–orbit coupling, dispersion term, vibrational entropy or narrowing of the gap by vibrations.", "lab_check": {"result": "This kind missed most of the marks that were set before it was compared with measurements. Only its levels passed. The figures are HSE06's, mostly for Si, Ge and GaN, and no gate oxide or silicon nitride was checked.", "levels": "Passed in HSE06 and DD-r²SCAN, and missed in the other two. 55 of 57 were found, and missed by 0.13 eV on average (10% of the gap), and by up to 0.67. DD-r²SCAN's missed by 0.13, HISS's by 0.18 and r²SCAN's by 0.28. Differences within a host missed by 0.14 eV, which is 90% of their mean size, though those over 0.2 eV had the right sign in 93% of pairs. The only three in oxides (Ga₂O₃ and ZnO) were all about 0.4 eV too shallow (34 to 71% of their depth). HSE06's gaps of GaN and AlN are 8% too narrow, and the other hybrids' 5 to 16% too wide. Oxides' gaps may be further off.", "relaxation_energies": "Missed. 20 were too large by 0.17 eV on average (53% of the measured mean), as an offset and not a factor, and the other hybrids' were larger still. In GaN about 0.07 eV of that comes from how the measured ones are defined. Changes within a host were good to 28%, and those over 0.1 eV had the right sign in 96% of pairs. Ten phonon energies were 37% too low, largely as they leave out the ions beyond the cell.", "light": "Missed. All 16 energies were too low, by 0.45 eV on average (17%; DD-r²SCAN's missed by 12% and HISS's by 11%) and by up to 1.3 in ZnO, though changes over 0.2 eV within a host all had the right sign. Ten widths in GaN were within 11% on average, but their order was unreliable.", "cross_sections": "Missed badly. 30 of 44 got a value. The 16 that release under three times their relaxation energy were off by a median factor of 10, and by up to 10⁵. The other 14 were off by a median factor of about 6,000, and by up to 10¹⁰ or more, nearly all too low, as were all 7 at attractive centres.", "barriers": "Missed. The cross-sections' own had a value for only 11, which missed by 0.02 eV on average, or as much as their size. Of the 16 classical barriers on the curves, 8 were under 0.1 eV, and the rest were 0.12 to 2.3 eV. So a high barrier or a small cross-section here doesn't show that the real capture is slow."}, "known_error": "A random sample, of 69 levels of 25 defects, was repeated in HSE06 in a cell about twice as large, at one k-point. In gaps over 2 eV the levels moved by 0.3% of the gap on average, the relaxation energies by 1.5% of their mean and the barriers by 5% of theirs. In narrower gaps those were 1.3%, 7% and 27%, the last mostly in a few cases. Cross-sections typically moved under twofold, but at worst by over 10⁵ (in Ge). By the later, fuller set of those repeats, about one in nine distances between the minima, and one in seven Huang–Rhys factors, moved by 10% or more. Searching 26 crossings in all coordinates changed their barriers by about 20% of their mean, and lowered 5 by over 0.1 eV. In a small cell, VASP's HSE06 repeated 172 sums of the two relaxation energies to 0.3% of their mean in the wider gaps, and to 0.5% in the narrower. In one more it ended in another electronic state, and was 55% higher. A barrier that rests on an extended curve is rough. Searching 61 defects again, with three times the random moves, found a lower state at 7 of their 183 stable charges (4%).", "definitions": "Q is the mass-weighted distance along the straight line from the higher charge's minimum (x = 0) to the lower's (x = 1). A charge's relaxation energy is its energy at the other's structure above its own minimum. Its phonon energy is from the cell's curvature along Q about that minimum, and its Huang–Rhys factor counts the phonons in its relaxation. A barrier on the curves is the least classical energy at which the two states meet, with the carrier at its band's edge. Tunnelling or a crossing off the line can make a real activation energy far lower, and a repulsive centre's field adds to it. Marcus's is (released − λ)²/4λ, for the mean relaxation energy λ, where the two are within twofold. A capture is inverted if it releases more than the final charge's relaxation energy. Light's energies are vertical ones, between the level and that band's edge. They're given where they lie in the gap and both charges keep the carrier on the defect, and don't show that it glows. A width is at half height, for a Gaussian. It takes one vibration along the line for all those in the cell, and so is narrower than they would give wherever soft and stiff ones both take part. A cross-section is for direct capture by many phonons alone, into one final structure, and is the coefficient over √(3kT/m), with the density-of-states mass. It leaves out capture through excited or hydrogen-like states, other vibrations, Auger capture and light, so a real one can be far larger. The carrier is taken to be in its band, though many oxides trap holes by themselves. A host's atom between the sites, with an empty site beside it, has sometimes just swung aside by about 1 Å, with its bonds whole. A small v is a vacancy.", "notes_with_values_in_HSE06_unless_they_name_another_method": ["Some of these results are doubtful; see the notes after them."], "band_gap_eV": {"HSE06": 7.82, "DD-r²SCAN": 10.58, "HISS": 8.97, "r²SCAN": 6.61}, "level_above_valence_band_eV": {"HSE06": 0.66, "DD-r²SCAN": 2.43, "HISS": 1.28, "r²SCAN": -0.02}, "distance_between_the_minima_u½Å": {"HSE06": 1.9, "DD-r²SCAN": 1.96, "HISS": 1.92, "r²SCAN": 1.48}, "longest_move_of_an_atom_Å": {"HSE06": 0.15, "DD-r²SCAN": 0.15, "HISS": 0.15, "r²SCAN": 0.09}, "part_of_each_relaxation_energy_from_ions_beyond_the_cell_eV": 0.33, "states": [{"charge": 1, "net_spin_μB": 2, "structure_in_HSE06": "One B lies 0.64 Å from a 4-fold site of Si, with 3 O at 1.36 to 1.37 Å. One C lies 0.80 Å from a 4-fold site of Si, with 3 O at 1.26 to 1.28 Å. Those two atoms are 3.97 Å apart.", "relaxation_is_a_rough_one_from_an_extended_curve_in": "HSE06 and r²SCAN", "relaxation_energy_eV": {"HSE06": 1.17, "DD-r²SCAN": 1.53, "HISS": 1.48, "r²SCAN": 0.56}, "phonon_energy_meV": {"HSE06": 47, "DD-r²SCAN": 50, "HISS": 50, "r²SCAN": 24}, "Huang_Rhys_factor": {"HSE06": 20.0, "DD-r²SCAN": 27.0, "HISS": 26.0, "r²SCAN": 13.0}}, {"charge": 0, "net_spin_μB": 1, "structure_in_HSE06": "One B lies 0.60 Å from a 4-fold site of Si, with 3 O at 1.36 to 1.37 Å. One C lies 0.80 Å from a 4-fold site of Si, with 3 O at 1.19 to 1.34 Å. Those two atoms are 3.81 Å apart.", "relaxation_energy_eV": {"HSE06": 1.43, "DD-r²SCAN": 1.56, "HISS": 1.54, "r²SCAN": 0.79}, "phonon_energy_meV": {"HSE06": 52, "DD-r²SCAN": 54, "HISS": 54, "r²SCAN": 42}, "Huang_Rhys_factor": {"HSE06": 24.0, "DD-r²SCAN": 26.0, "HISS": 25.0, "r²SCAN": 13.0}}], "electron_capture": {"reaction": "B_Si–C_Si(+1) + e⁻ → B_Si–C_Si(0)", "centre": "attractive", "energy_released_eV": {"HSE06": 7.16, "DD-r²SCAN": 8.15, "HISS": 7.7, "r²SCAN": 6.63}, "barrier_rests_on_an_extended_curve_in": "HSE06, DD-r²SCAN, HISS and r²SCAN", "barrier_on_the_curves_eV": {"HSE06": "over 2.5", "DD-r²SCAN": "over 2.5", "HISS": "over 2.5", "r²SCAN": "over 2.5"}, "Marcus's_barrier_eV": {"HSE06": "over 2.5", "DD-r²SCAN": "over 2.5", "HISS": "over 2.5", "r²SCAN": "over 2.5"}, "emitted_light_eV": {"HSE06": 5.73, "DD-r²SCAN": 6.59, "HISS": 6.16, "r²SCAN": 5.84}, "its_width_at_0_K_eV": {"HSE06": 0.72, "DD-r²SCAN": 0.75, "HISS": 0.75, "r²SCAN": 0.64}, "absorbed_light_that_frees_the_carrier_eV": {"DD-r²SCAN": 9.69}, "doubts_on_the_cross_section": "In HSE06 the capture releases over three times its relaxation energy, where one vibration gives far too little, and other routes usually take over. An attractive centre often captures much faster through its hydrogen-like states.", "direct_multiphonon_cross_section_at_300_K_cm²": {"HSE06": "under 1e-24", "DD-r²SCAN": "under 1e-24", "HISS": "under 1e-24", "r²SCAN": "under 1e-24"}, "in_HSE06": {"coupling_eV_per_u½Å": 0.021, "coupling_taken_at": "B_Si–C_Si(+1)", "Sommerfeld_factor_at_300_K": 25.0}}, "hole_capture": {"reaction": "B_Si–C_Si(0) + h⁺ → B_Si–C_Si(+1)", "centre": "neutral", "energy_released_eV": {"HSE06": 0.66, "DD-r²SCAN": 2.43, "HISS": 1.28, "r²SCAN": -0.02}, "barrier_rests_on_an_extended_curve_in": "HSE06 and r²SCAN", "barrier_on_the_curves_eV": {"HSE06": 0.07, "HISS": 0.01}, "Marcus's_barrier_eV": {"HSE06": 0.08, "DD-r²SCAN": 0.12, "HISS": 0.01, "r²SCAN": 0.18}, "emitted_light_eV": {"DD-r²SCAN": 0.89}, "absorbed_light_that_frees_the_carrier_eV": {"HSE06": 2.09, "DD-r²SCAN": 3.99, "HISS": 2.81, "r²SCAN": 0.76}, "no_cross_section": "No usable electron–phonon coupling was obtained."}, "agreement_between_methods": {"the_level_lies": {"in the gap's lower half": "HSE06, DD-r²SCAN and HISS", "outside the gap": "r²SCAN"}, "the_lower_barrier_on_the_curves_is": {"the hole's": "HSE06, DD-r²SCAN, HISS and r²SCAN"}, "the_electron's_capture_is": {"inverted": "HSE06, DD-r²SCAN, HISS and r²SCAN"}, "the_hole's_capture_is": {"not inverted": "HSE06, HISS and r²SCAN", "inverted": "DD-r²SCAN"}, "range_of_λ_among_the_hybrids_as_percent_of_its_mean": 17}, "atoms_in_HSE06": {"orbital_that_takes_the_carrier": "By Löwdin's projections at x = 0.5 and one k-point, which can make like atoms differ, it has 74% on O3 (mostly p), 8% on O2 (mostly p) and 7% on O1 (mostly p), and 1% on the half of the atoms that is furthest from the defect.", "bonds_and_near_distances_that_change_most_Å_from_+1_to_0": ["O3–C1 1.282 → 1.193", "Si2–O1 1.728 → 1.643", "Si1–O2 1.739 → 1.665", "O1–C1 1.255 → 1.328", "O2–C1 1.266 → 1.337", "Si2–O7 1.577 → 1.599"], "columns": "atom | place at x = 0, in Å from the defect's middle | move to x = 1, in Å | moments at x = 0 and 1, in μB | Bader charges likewise", "nearest_atoms": ["B1 | -0.39 1.26 1.49 | 0.00 -0.03 -0.02 | 0.00 0.00 | 2.45 2.46", "C1 | 0.39 -1.26 -1.49 | -0.07 0.10 0.07 | 0.03 0.00 | 2.48 2.40", "O1 | -0.20 -2.37 -1.60 | 0.04 -0.03 0.10 | 0.05 0.00 | -1.37 -1.44", "O2 | 1.43 -0.90 -2.10 | -0.03 -0.05 -0.05 | 0.07 0.00 | -1.36 -1.42", "O3 | -0.17 -0.44 -0.68 | -0.03 0.11 -0.05 | 0.82 0.01 | -0.63 -1.25", "O4 | 0.95 1.14 1.71 | 0.00 0.00 0.01 | 0.00 0.00 | -1.64 -1.65", "O5 | -0.80 2.10 0.50 | -0.03 0.04 0.06 | 0.01 0.00 | -1.65 -1.66", "O6 | -1.25 0.51 2.23 | 0.01 -0.04 -0.02 | 0.00 0.00 | -1.65 -1.65", "Si1 | 2.07 0.62 -2.65 | -0.06 -0.09 0.03 | 0.00 0.00 | 3.34 3.34", "Si2 | -0.31 -3.70 -2.69 | 0.03 0.10 0.08 | 0.00 0.00 | 3.35 3.35", "O7 | -0.78 -4.92 -1.80 | 0.01 0.00 -0.03 | 0.00 0.00 | -1.67 -1.67"]}, "curves_in_HSE06": {"columns": "x | Q in u½Å | the cell's energy in eV above its own minimum, of B_Si–C_Si(+1) | of B_Si–C_Si(0). Brackets mark a point that the curve leaves out, as one charge's electrons are changing their state there or before it, and a dash one that wasn't obtained.", "points": ["-1.74 | -3.31 | 2.572 | –", "-1.24 | -2.36 | 1.379 | (4.535)", "-0.79 | -1.51 | 0.587 | 3.171", "-0.38 | -0.72 | 0.138 | 1.998", "0.00 | 0.00 | 0.000 | 1.095", "0.25 | 0.48 | 0.061 | 0.629", "0.50 | 0.95 | 0.241 | 0.284", "0.75 | 1.43 | 0.500 | 0.072", "1.00 | 1.90 | (0.749) | 0.000", "1.35 | 2.57 | (1.062) | 0.145", "1.71 | 3.25 | (1.524) | 0.605", "2.07 | 3.94 | – | 1.402", "2.45 | 4.67 | – | 2.599"]}, "host_crystal": {"primitive_cell_Å": ["4.9192 0.0000 0.0000", "-2.4596 4.2602 0.0000", "0.0000 0.0000 5.4160"], "supercell_matrix": [[-2, 1, 0], [-2, -3, 0], [2, 1, 2]], "nearest_image_Å": 13, "means_over_directions_in_r²SCAN": {"optical_permittivity": 2.4, "static_permittivity": 4.5, "mean_longitudinal_optical_phonon_meV": 124}, "masses_of_one_band_and_valley_in_HSE06": {"electron": {"density_of_states": 0.49, "harmonic_mean": 0.49}, "hole": {"density_of_states": 4.2, "harmonic_mean": 3.0}}}, "notes_on_the_results": {"notes_with_values_in_HSE06_unless_they_name_another_method": ["This B_Si–C_Si(+1) lies 0.08 eV above the lowest that was found at that charge, and so is metastable. The level between the two charges' lowest states is at 0.74 eV from the valence band's edge.", "The search for starts, in HSE06 or r²SCAN, met a state well under its own lowest B_Si–C_Si(+1), at this charge or another, in which the host had rearranged further or another defect had formed. That state wasn't taken as a start.", "In r²SCAN the level lies outside the gap, so one of the two charges would give up its carrier to a band.", "A level that involves a strongly relaxed state can depend on the cell. "]}, "run_times": ["HSE06 relaxation and search for lower electronic states in our DFT code, 4 runs (144 atoms): 25 to 45 s each on one H100.", "HSE06 in our DFT code: both charges' relaxations, the points of both curves, and the searches for lower electronic states (144 atoms): 215 s on one H100.", "HSE06 relaxation of the perfect supercell, and band edges in the primitive cell, in our DFT code (144 atoms): 15 s on one H200.", "HSE06 electron–phonon couplings with the band edges in our DFT code (144 atoms): 96 s on one H100.", "DD-r²SCAN in our DFT code: both charges' relaxations, the points of both curves, and the searches for lower electronic states (144 atoms): 342 s on one H100.", "DD-r²SCAN relaxation of the perfect supercell, and band edges in the primitive cell, in our DFT code (144 atoms): 14 s on one H200.", "HISS in our DFT code: both charges' relaxations, the points of both curves, and the searches for lower electronic states (144 atoms): 337 s on one H100.", "HISS relaxation of the perfect supercell, and band edges in the primitive cell, in our DFT code (144 atoms): 24 s on one H200.", "r²SCAN in our DFT code: both charges' relaxations, the points of both curves, and the searches for lower electronic states (144 atoms): 1,143 s on 32 vCPUs (AMD EPYC 9755).", "r²SCAN relaxation of the perfect supercell, and band edges in the primitive cell, in our DFT code (144 atoms): 10 s on 32 vCPUs (AMD EPYC)."]}